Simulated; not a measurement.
{"formula": "CaY3Ti4O12", "space_group": "P1", "property": "surface energy and band edges", "of": {"face": "(0 1 0)", "terminations": ["O, with O at 0.11 Å and Y at 0.79 Å beneath it as cut", "2 O, with Y at 0.70 Å beneath it as cut"]}, "method": {"name": "r²SCAN+U (U = 1.4 eV on Ti) on a slab", "program": "dft"}, "notes": ["The cut breaks 14.6 Y–O (2.30 to 2.51 Å) and 9.7 Ti–O (2.02 to 2.10 Å) bonds per nm², for the two new faces together.", "The slab's two sides differ, so its energy and stress are their means, and any pair of numbers is in the order of the terminations.", "With a U, the d or f electrons at a face may have several states, and no other was sought.", "The slab is bare and stoichiometric. A learned potential (PET-OMat) chose its cut.", "The remaining notes are on the crystal's structure and ground state.", "r²SCAN+U can choose the wrong magnetic order, or give one to a crystal that really has none.", "A U can give moments to a compound with one d electron that really has none, as it does the metal SrVO₃, and VO₂, whose ions really pair.", "With a U, an order of the d orbitals can distort a crystal far more than it really does."], "caution": "Some of these results are doubtful; see the notes after them.", "values": {"mean_surface_energy_J_per_m2": null, "ionisation_energy_eV": null, "electron_affinity_eV": null}, "structure": {"cell": {"a": 5.355, "b": 5.631, "c": 7.667, "alpha": 89.85, "beta": 89.94, "gamma": 89.98}, "sites": [["Ca", "1a", 0, 0, 0], ["Y", "1a", 0.4662, 0.5074, 0.9986], ["Y", "1a", 0.5052, 0.3702, 0.5043], ["Y", "1a", 0.968, 0.8672, 0.5053], ["Ti", "1a", 0.4833, 0.9393, 0.7532], ["Ti", "1a", 0.4843, 0.9397, 0.249], ["Ti", "1a", 0.9883, 0.4352, 0.7537], ["Ti", "1a", 0.9877, 0.4359, 0.2501], ["O", "1a", 0.0998, 0.4756, 0.4961], ["O", "1a", 0.1874, 0.7451, 0.8003], ["O", "1a", 0.1966, 0.7422, 0.1983], ["O", "1a", 0.2998, 0.2571, 0.7993], ["O", "1a", 0.3094, 0.2428, 0.1979], ["O", "1a", 0.3671, 0.9809, 0.495], ["O", "1a", 0.5866, 0.8998, 0.0111], ["O", "1a", 0.6792, 0.6468, 0.3174], ["O", "1a", 0.6844, 0.6281, 0.6989], ["O", "1a", 0.7817, 0.1301, 0.3178], ["O", "1a", 0.7869, 0.1276, 0.6937], ["O", "1a", 0.8704, 0.4063, 0.0095]], "relaxed_in": "r²SCAN+U (U = 1.4 eV on Ti)", "starting_structure": "a calculated one from the Materials Project", "slab": {"atoms": 60, "thickness_A": 16.9, "surface_cell": {"a": 5.36, "b": 7.67, "gamma": 89.9}}}, "ground_state": {"method": "r²SCAN+U", "program": "dft", "energy_above_hull_meV_per_atom": 0, "magnetic_order": "ferrimagnetic", "kind_of_order_is_decided_in_this_method": false}, "notes_on_the_results": {"notes": ["Those differ slightly, which adds to the error of any difference between the runs, and can by itself fail a check.", "As cut, the slab has an electric field inside, from a polar cut or from charge that passes between its sides, and it wasn't relaxed. Another termination of this face needn't have one. Such a field tilts a slab's levels, and makes its energy depend on its thickness. So its figures are unreliable, and none is given as a value.", "The remaining notes are on the crystal's structure and ground state.", "The crystal's relaxation began in space group Pm with 20 atoms in the primitive cell, and didn't keep that symmetry.", "Against the structure on which the magnetic orders were first compared, the lowest one's relaxation shifts atoms by up to 0.09 Å."], "on_the_method": {"known_error": "None applies, since it gives no value."}}, "run_times": {"this_property": ["The learned potential PET-OMat, first guess at the structure, which DFT may not use (20 atoms): 8 s on 4 vCPUs (AMD EPYC).", "The learned potential PET-OMat, screening and relaxations of candidate slabs, 5 runs: from 66 s (at most 96 atoms, 1 face) to 7.3 min (at most 96 atoms, 15 faces) on 16 vCPUs, summing to 15 min.", "r²SCAN+U single point, 22 runs (spin-polarised): from 41 s (20 atoms, 144 k-points) to 61 min (60 atoms, 110 k-points, cell with vacuum) on 16 vCPUs, summing to 4.2 h.", "r²SCAN+U relaxation in a fixed cell, 6 runs (spin-polarised): from 76 s (20 atoms, 140 k-points, 8 steps) to 9.9 min (60 atoms, 35 k-points, cell with vacuum, 6 steps) on 16 vCPUs, summing to 36 min.", "r²SCAN+U relaxation in a fixed cell, with its SCF unconverged (60 atoms, 20 k-points, spin-polarised, cell with vacuum): 29 min on 16 vCPUs (Intel Xeon).", "r²SCAN+U relaxation in a fixed cell (60 atoms, 20 k-points, spin-polarised, cell with vacuum, 10 steps): 2.3 h on 32 vCPUs (Intel Xeon).", "r²SCAN+U relaxation in a fixed cell (60 atoms, 49 k-points, spin-polarised, cell with vacuum, 2 steps): 64 min on 16 vCPUs (Intel Xeon).", "r²SCAN+U single point, 3 runs (60 atoms, spin-polarised, cell with vacuum): from 49 min to 58 min (both of those: 80 k-points) on 32 vCPUs (Intel Xeon), summing to 2.6 h.", "r²SCAN+U single point, 2 runs (60 atoms, 20 k-points, spin-polarised, cell with vacuum): 23 to 34 min each on 16 vCPUs (Intel Xeon).", "HSE06 single point with band energies (20 atoms, 32 k-points, bands at 3 k-points, spin-polarised): 2.5 min on 16 vCPUs (AMD EPYC).", "r²SCAN+U single point with band energies, 2 runs (20 atoms, bands at 1 k-point, spin-polarised): 21 s (32 k-points) and 39 s (80 k-points) on 16 vCPUs (Intel Xeon).", "HSE06 single point, 2 runs (40 atoms, spin-polarised, cell with vacuum): 1.8 h (12 k-points) and 5.2 h (16 k-points) on 16 vCPUs (Intel Xeon).", "Together these used 390 vCPU-hours.", "These runs were for 8 cuts of its faces together."]}}